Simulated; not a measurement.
{"formula": "Hf3FeGa3Ge2", "space_group": "P-62m", "property": "relaxed structure and formation energy", "method": {"name": "r²SCAN", "program": "dft", "known_error": "On magnetic metals in our tests, it missed measured formation enthalpies by 0.08 eV per atom and volumes by 2% on average. Its competing phases and elements may have used any of our builds. Put on one zero, their energies agreed within 0.13 meV per atom in nine of ten, but about one magnetic run in fifty ended in another state."}, "notes": ["A learned potential took the relaxation's first steps, and DFT finished it. No distortion of lower symmetry was looked for, except any that an order of spins or orbitals brings, so the crystal may be unstable against one.", "The values with spin–orbit coupling rest on a further run, with no atom moved and the spins started along c. All the others leave it out.", "The hull is built from a list of measured and predicted phases of these elements, in the same method. Most of those were relaxed by a learned potential and then loosely by DFT, which in a few left the potential's cell as it was.", "In our tests the cohesive energies of 22 transition metals missed by 0.4 eV per atom on average, and a compound carries its elements' errors in proportion.", "The states at the Fermi level are averaged over about 0.1 eV.", "Our list of phases has no other structure of this formula, so none was compared.", "r²SCAN puts the magnetic metals Cr, Fe and Co too low in energy beside many of their compounds, so one that has been made can seem unstable, most of all where that element is among its competing phases. In our tests, the formation energies of CoSb, Co₂P, Zr₂Co, HfCo₂, FeGe, FeSi and Cr₃Si lay about 0.1 to 0.2 eV per atom above measured ones, but those of Pt's alloys with Cr or Fe (CrPt₃, FePt, FePt₃ and Fe₃Pt) lay about as far below.", "r²SCAN can give a metal moments that are too large, or that the real one lacks, and can choose the wrong order."], "values": {"formation_energy_eV_per_atom": -0.404, "energy_above_hull_meV_per_atom": 121, "cohesive_energy_eV_per_atom": 4.85, "band_gap_eV": 0.0, "states_at_fermi_level_per_eV_per_atom": 0.48, "unenhanced_sommerfeld_coefficient_mJ_per_K2_per_mol_of_atoms": 1.14, "density_g_per_cm3": 10.55, "volume_Å3_per_atom": 16.53, "magnetic_order": "antiferromagnetic", "kind_of_order_is_decided_in_this_method": true, "net_moment_μB_per_formula_unit": 0.0, "formation_energy_with_spin_orbit_eV_per_atom": -0.405, "band_gap_with_spin_orbit_eV": 0.0, "states_at_fermi_level_with_spin_orbit_per_eV_per_atom": 0.52, "dimensions_of_bonding": 3, "is_polar": false, "nearest_neighbours_Å": {"Fe–Ga": 2.49, "Ga–Ge": 2.61, "Hf–Fe": 2.61}, "neighbours": {"Hf": "1 Fe at 2.61 Å, 4 Ge at 2.82 Å, 6 Ga (4 at 2.99 and 2 at 3.16 Å) and 4 Hf at 3.54 Å", "Fe": "6 Ga at 2.49 Å and 3 Hf at 2.61 Å", "Ga": "2 Fe at 2.49 Å, 2 Ge at 2.61 Å, 2 Ga at 2.68 Å and 6 Hf (4 at 2.99 and 2 at 3.16 Å)", "Ge": "3 Ga at 2.61 Å and 6 Hf at 2.82 Å"}, "shortest_distances_of_other_pairs_Å": {"Ge–Ge": 3.84, "Fe–Fe": 3.89}, "lowest_mixture_of_other_formulas": [{"formula": "HfGa3", "space_group": "I4/mmm", "share_of_atoms": 0.427, "formation_energy_eV_per_atom": -0.412, "structure_is_from": "the Materials Project"}, {"formula": "HfFeGe", "space_group": "Pnma", "share_of_atoms": 0.333, "formation_energy_eV_per_atom": -0.557, "structure_is_from": "our own calculations"}, {"formula": "Hf5Ge4", "space_group": "Pnma", "share_of_atoms": 0.16, "formation_energy_eV_per_atom": -0.763, "structure_is_from": "the Materials Project"}, {"formula": "Hf2GaGe3", "space_group": "Amm2", "share_of_atoms": 0.08, "formation_energy_eV_per_atom": -0.509, "structure_is_by_analogy": true}], "energy_above_that_mixture_meV_per_atom": 121}, "structure": {"cell": {"a": 6.647, "c": 3.889}, "sites": [["Hf", "3f", 0.3931, 0, 0], ["Fe", "1a", 0, 0, 0], ["Ga", "3g", 0.767, 0, 0.5], ["Ge", "2d", "1/3", "2/3", 0.5]], "relaxed_in": "r²SCAN", "before_relaxation": {"source": "a calculated one from the Alexandria database", "space_group": "P-62m", "cell": {"a": 6.691, "c": 3.896}, "sites": [["Hf", "3f", 0.3905, 0, 0], ["Fe", "1a", 0, 0, 0], ["Ga", "3g", 0.7653, 0, 0.5], ["Ge", "2d", "1/3", "2/3", 0.5]]}}, "notes_on_the_results": {"notes": ["The formation energy is relative to hcp Hf, ferromagnetic bcc Fe, α-Ga and diamond Ge."]}, "run_times": {"relaxation_and_ground_state": ["The learned potential PET-OMat, first guess at the structure, which DFT may not use (9 atoms): 8 s on 4 vCPUs (Intel Xeon).", "r²SCAN single point, 6 runs (9 atoms): from 34 s (360 k-points, light settings) to 2.5 min (832 k-points, spin-polarised) on 4 vCPUs (Intel Xeon), summing to 8.2 min.", "r²SCAN single point, 11 runs (spin-polarised): from 18 s (18 atoms, 180 k-points, light settings) to 4.0 min (18 atoms, 324 k-points) on 16 vCPUs, summing to 13 min.", "r²SCAN relaxation, 5 runs (spin-polarised): from 41 s (9 atoms, 360 k-points, 6 steps) to 88 s (18 atoms, 112 k-points, 7 steps) on 16 vCPUs, summing to 4.7 min.", "r²SCAN single point with band energies (18 atoms, 512 k-points, bands at 150 k-points, spin-polarised): 2.4 min on 16 vCPUs (Intel Xeon).", "r²SCAN single point with density of states (18 atoms, 72 k-points, 576-point k-mesh for the density of states, spin-polarised): 38 s on 16 vCPUs (AMD EPYC).", "r²SCAN+SOC single point with density of states (18 atoms, 72 k-points, 576-point k-mesh for the density of states): 4.8 min on 16 vCPUs (Intel Xeon).", "Together these used 7.4 vCPU-hours."]}}